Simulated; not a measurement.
{"formula": "FeN2", "space_group": "Pnnm", "property": "orbital make-up of the electronic states", "method": {"name": "r²SCAN, with Löwdin's projections of the states", "program": "our DFT code", "known_error": "In our tests on 61 crystals, our DFT code and VASP agreed within 0.05 eV on a centre and 1 point on a share nine times in ten, but another choice of orbitals often changes a share by 10 to 60% of itself, and typically moves a centre by 0.1 eV, or by 0.3 for an early metal's d and 0.7 for a metal's p."}, "notes": ["Our DFT code projects the states on free atoms' orbitals, made orthogonal by Löwdin's method, and our own script averages over energy, so counts and shares are approximate.", "A shell's centre is the mean energy of the middle 80% of its filled states, over all its element's atoms, and its marks are the means around their 10% and 90% points. Its count includes its share of the bonds, so a formally empty shell has one too.", "What a shell has below the lowest energy that is counted, as in the 2s bands of N, O and F, is left out, so its count can be short.", "Energies are from the Fermi level, and states are counted down to −12 eV. A shell may have gaps between its marks, so its centre is a mean and needn't be a level. Weight in a distant band can pull a mark far out, and the centre too.", "Densities of states are of both spins, and are converged to about 5%, except beside narrow peaks and in dips. Those at the Fermi level are averaged over about 0.1 eV, so beside a steep edge they take in its tail.", "The rest of the states lies in shells that aren't named, such as most elements' outer s, or in no orbital, as between the atoms. Most metals' empty p shells aren't projected on, so their neighbours' counts and shares take in part of that weight.", "The remaining notes are on the crystal's structure and ground state.", "A non-collinear magnetic order, of which none was calculated, may be lower.", "r²SCAN can give a metal moments that are too large, or that the real one lacks, and can choose the wrong order."], "structure": {"cell": {"a": 3.749, "b": 4.604, "c": 2.798}, "sites": [["Fe", "2a", 0, 0, 0], ["N", "4g", 0.1386, 0.4101, 0]], "relaxed_in": "r²SCAN", "starting_structure": "a calculated one from the Open Quantum Materials Database"}, "values": {"filled_shells": {"Fe 3d": {"electrons_per_atom": 6.2, "centre_eV": -3.02, "lower_mark_eV": -6.7, "upper_mark_eV": -0.9}, "N 2p": {"electrons_per_atom": 3.5, "centre_eV": -5.67, "lower_mark_eV": -8.8, "upper_mark_eV": -1.5}}, "states_at_the_fermi_level_per_eV_per_atom": 0.22, "mean_states_per_eV_per_atom_in_ranges_from_the_fermi_level": {"−1.5 to 0 eV": 0.46, "−0.3 to 0 eV": 0.16, "0 to 0.3 eV": 0.51, "0 to 1.5 eV": 0.59}, "shares_at_the_fermi_level_percent": {"Fe 3d": 69, "N 2p": 27, "the rest": 4}, "states_at_the_fermi_level_per_eV_per_atom_of_its_element": {"Fe 3d": 0.45, "N 2p": 0.087}}, "ground_state": {"method": "r²SCAN", "program": "our DFT code", "energy_above_hull_meV_per_atom": 269, "magnetic_order": "ferromagnetic"}, "notes_on_the_results": {"notes": ["Within 1.5 eV of the Fermi level the density of states, per eV and atom and averaged over about 0.1 eV, is highest (1.14) at −0.90 eV. It stays above half of that from −1.08 to −0.68 eV. Within 1.5 eV of the Fermi level it is lowest (0.16) at −0.20 eV."]}, "run_times": {"this_property": ["Our DFT code, r²SCAN single point with density of states (6 atoms, 1,040 k-points, 5,796-point k-mesh for the density of states, spin-polarised): 27 s on 16 vCPUs (AMD EPYC)."]}}